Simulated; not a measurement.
{"formula": "CaMg2OsH8", "space_group": "P-3m1", "property": "refractive index and optical absorption", "method": {"name": "r²SCAN by independent particles, moved to HSE06's gap, without excitons, local fields, phonons or spin–orbit coupling", "program": "dft", "known_error": "In our tests on 54 crystals with direct gaps over 1.2 eV, it missed the refractive index measured below the gap by 3% on average, while Abbe numbers were about a quarter too high, and absorption near the edge was often only half the measured."}, "notes": ["If p, d or f levels of Os form a band edge, spin–orbit coupling mixes them, which can brighten a weak or forbidden transition, though not one that parity forbids.", "If this gap lies between the filled and the empty d levels of Os, excitations within that shell can absorb light far below it.", "The onsets share the error of HSE06's gap. In our tests on 13 compounds of Ru, Rh or Os without moments, to which it gave under 2.3 eV, HSE06's gap was always wider than the measured one, by 0.35 eV on average.", "The remaining notes are on the crystal's structure and ground state.", "The gap in r²SCAN is typically 20 to 30% too narrow, by our tests."], "caution": "Some of these results are doubtful; see the notes after them.", "values": {"refractive_index_at_long_wavelengths": 2.07, "electronic_permittivity": 4.28, "refractive_index_at_589_nm": 2.13, "refractive_index_at_589_nm_by_polarisation": {"across c": 2.14, "along c": 2.11}, "birefringence_at_long_wavelengths": 0.022, "birefringence_at_589_nm": 0.025, "abbe_number": 26, "onset_of_direct_absorption_at_1_per_μm_eV": 4.86, "onset_above_band_gap_eV": 0.79, "onset_of_direct_absorption_at_10_per_μm_eV": 5.03, "direct_absorption_at_589_nm_per_μm": 0, "efficiency_of_an_ideal_solar_cell_0.5_μm_thick_by_direct_absorption_percent": 0.0}, "structure": {"cell": {"a": 4.605, "c": 6.298}, "sites": [["Ca", "1a", 0, 0, 0], ["Mg", "2d", "1/3", "2/3", 0.3631], ["Os", "1b", 0, 0, 0.5], ["H", "2d", "1/3", "2/3", 0.0635], ["H", "6i", 0.1683, 0.8317, 0.6632]], "relaxed_in": "r²SCAN", "starting_structure": "a calculated one, made by putting other elements into a structure from the Materials Project or the Crystallography Open Database and relaxing it with the learned potential PET-OMat"}, "ground_state": {"method": "r²SCAN", "program": "dft", "energy_above_hull_meV_per_atom": 14, "magnetic_order": "none"}, "notes_on_the_results": {"notes": ["Every transition is moved up by 0.81 eV, which makes the least direct gap 4.68 eV, as in HSE06. The band gap in HSE06 is 4.07 eV, and without phonons nothing is absorbed between the two.", "The transition across r²SCAN's least direct gap, at M, is forbidden or nearly so: its Kane energy 2|p|²/m is under 0.01 eV. The first transition at that point whose mean Kane energy is 1 eV or more lies 1.01 eV higher.", "The polarisations' onsets lie close together: their spread, from where one reaches 1 per μm to where all do, is 0.06 eV.", "Up to 12 eV, the mean ε₂, smoothed by 0.1 eV, has 5 peaks, of which the lowest in energy and the most prominent are 4.8 at 6.1 eV, 6.4 at 7.0 eV, 6.6 at 8.9 eV and 6.9 at 9.8 eV.", "Spin–orbit coupling, which is left out, narrows the least direct gap by 0.14 eV, and may move the onsets by as much."]}, "run_times": {"this_property": ["HSE06 single point with band energies (12 atoms, 48 k-points, bands at 6 k-points): 7 s on 16 vCPUs (Intel Xeon).", "r²SCAN single point with independent-particle optics (12 atoms, 144 k-points, 67 bands, k·p interpolation between the k-points): 24 s on 4 vCPUs (Intel Xeon).", "r²SCAN single point with independent-particle optics (12 atoms, 144 k-points, 1 k-point for the optics, 29 empty bands): 9 s on 4 vCPUs (Intel Xeon).", "Together these used 4.1 vCPU-minutes."]}}